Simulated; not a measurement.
{"material": "amorphous Al₅₈Si₂₅P₁₇ oxide", "family": "silicate glasses and oxynitrides", "design": {"base": "Al", "second": "P", "second_percent": 17, "third": "Si", "third_percent": 25, "fourth": null, "fourth_percent": 0, "nitrogen": 0}, "nominal_atomic_percent": {"Al": 20.75, "O": 64.22, "P": 6.08, "Si": 8.94}, "method": "One cell of this glass, which learned potentials quenched from the melt and DFT then relaxed. One cell's values scatter about the glass's. Springs kept the hot anions from pairing. So fast a quench leaves more disorder than a real glass has, and the composition may really crystallise or unmix. VASP then calculated the cells in r²SCAN+rVV10 at one k-point, without spin. A cell counts as relaxed if no force is over 0.15 eV/Å. A learned potential proposes how the ions follow a strain or a field, and directions in which it slides are pinned. That can leave one cell's modulus a fifth too high. The moduli are Voigt's averages, an upper bound. Neighbours are counted within 1.32 times the cation's usual distance to its three nearest anions, and their means are over the cations. The mean bond length averages each kind of bond's median. The formation energy is from the elements' crystals and molecules, whose runs had their own cutoff and k-meshes, with no correction. The electrons' responses are plain r²SCAN's. The spectrum is of independent electrons on a finer mesh, with the empty bands raised by HSE06's shift. Tauc's line is fitted where α is 30,000 to 200,000 per cm, and no gap is given where it ends well below the cells' lowest transitions. The index is at 633 nm, from ε∞ in a finite field, with that spectrum's dispersion.", "check_against_measurements": {"summary": "Against measurements on dense films and bulk glasses of oxides and oxynitrides, this method's mean error, and its root-mean-square error in a change, were: density 1% low and 5% (45 cases); Young's modulus 18% low and 21% (29 cases); index 1% high and 3% (34 cases); dielectric constant κ 3% low and 37% (76 cases); Tauc gap 13% low and 23% (31 cases, and 1 with no value). Over amorphous materials of all sorts, they were 1% high and 2% for 50 bond lengths, and 1% high and 13% for 53 coordination numbers. No formation energy or thermal conductivity was compared.", "properties": {"density": {"bar": "met", "least_change_taken_as_resolved": "12%"}, "Young's modulus": {"bar": "missed, with an error in a change of 21% (23% among films), against a bar of 11% and 64% for predicting no change", "least_change_taken_as_resolved": "26%"}, "refractive index": {"bar": "missed, with an error in a change of 4.1% among films, against a bar of 3.5% and 19% for predicting no change", "least_change_taken_as_resolved": "7%"}, "dielectric constant κ": {"bar": "missed, with an error in a change of 37% (45% among films), against a bar of 15% and 90% for predicting no change", "least_change_taken_as_resolved": "45%"}, "Tauc gap": {"bar": "missed, with an error in a change of 23%, against a bar of 9% and 39% for predicting no change", "least_change_taken_as_resolved": "26%"}, "mean bond length": {"bar": "missed, with an error in a change of 2.7% among films, against a bar of 2% and 22% for predicting no change", "least_change_taken_as_resolved": "4%"}, "mean coordination number": {"bar": "missed, with an error in a change of 13% (15% among films), against a bar of 10% and 69% for predicting no change", "least_change_taken_as_resolved": "17%"}}}, "atoms_in_the_cell": {"Al": 20, "O": 63, "P": 6, "Si": 9}, "density_g_per_cm3": 2.563, "youngs_modulus_gpa": 96.64, "mean_coordination": 4.229, "mean_bond_length_angstrom": 1.708, "formation_energy_ev_per_atom": -2.955, "static_dielectric_constant": 5.54, "refractive_index": 1.54, "tauc_gap_ev": 6.377, "bulk_modulus_gpa": 68.969, "shear_modulus_gpa": 38.153, "electronic_dielectric_constant": 2.344, "hse06_gap_between_levels_at_gamma_ev": 5.968, "failures": [], "structure_from_the_learned_potential": {"cubic_cell_side_angstrom": 10.866, "positions_angstrom": {"Al": [[0.371, 6.072, 3.514], [4.359, 2.303, 2.959], [8.244, 5.252, 4.164], [2.475, 10.865, 5.654], [7.128, 2.318, 3.955], [8.482, 9.881, 4.882], [9.602, 9.719, 7.887], [2.392, 6.807, 8.889], [8.823, 1.443, 6.606], [7.831, 0.735, 0.99], [0.048, 2.245, 8.504], [8.257, 7.583, 9.267], [9.011, 6.06, 1.194], [6.109, 4.864, 2.545], [9.256, 9.156, 0.391], [3.724, 10.241, 9.62], [5.825, 2.356, 0.495], [2.92, 8.983, 3.987], [5.769, 9.759, 1.135], [9.724, 1.168, 3.002]], "O": [[0.339, 9.095, 7.279], [10.555, 2.086, 6.577], [4.037, 7.133, 9.513], [10.099, 2.288, 4.263], [7.827, 4.091, 8.957], [1.659, 2.932, 7.801], [3.297, 1.419, 1.979], [3.984, 10.41, 4.834], [7.56, 2.153, 10.675], [7.696, 5.736, 2.391], [6.3, 1.973, 8.295], [2.863, 4.713, 6.267], [3.735, 7.497, 3.89], [8.998, 9.241, 9.454], [10.749, 6.347, 1.768], [2.652, 5.035, 8.723], [2.214, 9.446, 9.205], [0.024, 0.255, 8.528], [0.959, 7.308, 4.553], [4.101, 3.226, 7.669], [9.9, 5.103, 3.892], [10.43, 6.874, 6.452], [8.962, 10.58, 6.489], [9.462, 10.501, 3.633], [8.935, 8.186, 4.931], [0.056, 8.728, 0.86], [5.591, 1.341, 3.837], [3.827, 10.137, 0.525], [5.135, 9.33, 9.114], [7.748, 2.056, 5.501], [1.435, 0.259, 0.49], [1.061, 3.626, 5.058], [6.533, 7.249, 9.13], [5.272, 9.699, 2.798], [8.488, 8.099, 7.363], [1.906, 9.222, 5.429], [1.436, 1.203, 4.899], [2.27, 9.926, 2.711], [8.098, 6.054, 5.769], [5.579, 3.233, 1.981], [3.968, 1.003, 9.173], [6.764, 10.125, 4.921], [4.591, 5.642, 2.323], [7.691, 9.842, 1.046], [2.048, 7.23, 7.216], [5.576, 8.149, 0.383], [9.227, 4.726, 0.045], [9.693, 0.307, 0.52], [0.119, 1.789, 1.926], [8.09, 1.712, 2.509], [1.22, 6.87, 10.196], [0.228, 2.152, 10.302], [9.173, 6.147, 8.827], [10.312, 3.962, 8.712], [3.649, 3.251, 4.197], [8.618, 7.44, 0.225], [2.308, 0.26, 7.296], [8.869, 1.768, 8.352], [2.196, 5.316, 3.551], [5.982, 0.693, 0.922], [2.278, 7.129, 1.718], [4.984, 3.191, 10.149], [6.882, 4.1, 4.003]], "P": [[8.979, 7.254, 6.147], [5.312, 7.922, 9.749], [9.213, 4.749, 9.371], [2.738, 3.982, 7.673], [0.175, 1.148, 0.547], [0.393, 2.261, 5.201]], "Si": [[4.779, 2.301, 8.827], [7.615, 2.483, 9.069], [2.739, 10.849, 1.51], [1.311, 10.193, 8.122], [0.895, 7.362, 0.807], [3.304, 6.453, 2.777], [2.549, 4.218, 4.752], [5.479, 10.55, 4.121], [1.022, 7.844, 6.136]]}}, "structure_relaxed_by_dft": {"cubic_cell_side_angstrom": 10.877, "positions_angstrom": {"Al": [[0.377, 6.08, 3.516], [4.361, 2.308, 2.968], [8.258, 5.255, 4.17], [2.478, 10.877, 5.654], [7.136, 2.31, 3.953], [8.487, 9.898, 4.887], [9.613, 9.722, 7.888], [2.405, 6.807, 8.901], [8.835, 1.437, 6.61], [7.842, 0.727, 0.98], [0.046, 2.254, 8.505], [8.273, 7.59, 9.269], [9.026, 6.066, 1.199], [6.123, 4.858, 2.548], [9.271, 9.166, 0.385], [3.718, 10.262, 9.636], [5.836, 2.354, 0.498], [2.92, 8.987, 3.997], [5.777, 9.771, 1.135], [9.731, 1.171, 3.006]], "O": [[0.341, 9.11, 7.284], [10.557, 2.098, 6.576], [4.05, 7.149, 9.505], [10.121, 2.296, 4.253], [7.829, 4.089, 8.972], [1.652, 2.947, 7.812], [3.299, 1.41, 2.002], [3.984, 10.422, 4.832], [7.574, 2.151, 10.685], [7.705, 5.739, 2.39], [6.295, 1.973, 8.315], [2.857, 4.715, 6.285], [3.742, 7.505, 3.893], [9.017, 9.248, 9.458], [10.763, 6.358, 1.77], [2.658, 5.036, 8.739], [2.21, 9.471, 9.218], [0.021, 0.267, 8.519], [0.957, 7.318, 4.56], [4.094, 3.23, 7.684], [9.917, 5.111, 3.899], [10.438, 6.888, 6.455], [8.978, 10.587, 6.493], [9.483, 10.515, 3.647], [8.932, 8.202, 4.94], [0.058, 8.74, 0.863], [5.598, 1.343, 3.833], [3.829, 10.148, 0.528], [5.132, 9.355, 9.126], [7.768, 2.04, 5.493], [1.433, 0.264, 0.501], [1.068, 3.622, 5.069], [6.541, 7.284, 9.139], [5.285, 9.713, 2.797], [8.504, 8.1, 7.373], [1.916, 9.228, 5.445], [1.422, 1.197, 4.913], [2.271, 9.921, 2.715], [8.116, 6.06, 5.776], [5.59, 3.228, 1.989], [3.956, 1.016, 9.2], [6.767, 10.134, 4.934], [4.601, 5.636, 2.34], [7.7, 9.844, 1.036], [2.043, 7.232, 7.237], [5.569, 8.166, 0.376], [9.232, 4.738, 0.039], [9.706, 0.3, 0.504], [0.101, 1.792, 1.914], [8.095, 1.701, 2.509], [1.23, 6.882, 10.206], [0.236, 2.14, 10.301], [9.171, 6.142, 8.829], [10.307, 3.958, 8.724], [3.654, 3.259, 4.208], [8.639, 7.443, 0.215], [2.319, 0.265, 7.298], [8.873, 1.768, 8.352], [2.196, 5.329, 3.565], [5.991, 0.689, 0.912], [2.287, 7.131, 1.717], [4.99, 3.199, 10.171], [6.901, 4.093, 4.003]], "P": [[8.989, 7.266, 6.149], [5.315, 7.947, 9.753], [9.213, 4.749, 9.379], [2.735, 3.988, 7.688], [0.171, 1.145, 0.539], [0.388, 2.265, 5.204]], "Si": [[4.774, 2.311, 8.848], [7.62, 2.477, 9.078], [2.739, 10.856, 1.517], [1.314, 10.217, 8.127], [0.899, 7.369, 0.809], [3.31, 6.454, 2.783], [2.55, 4.226, 4.764], [5.483, 10.563, 4.125], [1.025, 7.854, 6.148]]}}, "run_times": ["melt and quench on the learned potential PET-MAD-S 1.6 (with VASP's single points, to correct its pressure), 6 runs (98 to 103 atoms): 2,869 to 6,097 s each on 4 vCPUs (AMD EPYC, Intel Xeon).", "r²SCAN+rVV10 relaxation in VASP, 6 runs (98 to 103 atoms): 229 to 403 s each on 16 vCPUs (AMD EPYC, Intel Xeon).", "r²SCAN response to a field in VASP, 4 runs (98 to 103 atoms): 937 to 1,856 s each on 16 vCPUs (AMD EPYC).", "r²SCAN+rVV10 force constants in VASP, 4 runs (98 to 103 atoms): 522 to 948 s each on 16 vCPUs (AMD EPYC, Intel Xeon).", "r²SCAN+rVV10 elastic constants in VASP, 6 runs (98 to 103 atoms): 770 to 1,216 s each on 16 vCPUs (AMD EPYC, Intel Xeon).", "HSE06 levels in VASP, 4 runs (98 to 103 atoms): 90 to 181 s each on 16 vCPUs (AMD EPYC, Intel Xeon).", "r²SCAN optical spectrum in VASP, 4 runs (98 to 103 atoms): 374 to 911 s each on 16 vCPUs (AMD EPYC, Intel Xeon)."]}